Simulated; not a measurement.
{"material": "amorphous SiO₂/largely crystalline HfO₂ with an oxide layer of 75% Ca and 25% V", "family": "dipole layers between amorphous silica and largely crystalline hafnia", "design": {"dopant": "Ca", "codopant": "V", "share": 25}, "added_cations_1e14_per_cm2": {"Ca": 5.44, "V": 1.81}, "method": "Learned potentials made this structure. NEP89 quenched the two films, and PET-MAD relaxed them, and then, with every mass set to 25 u, melted the middle of the stack at 5000 K, held it at 3200 K for 4.5 ps, cooled it to 1400 K in 9 ps and then to 100 K, and relaxed it. r²SCAN at 500 eV (PAW, Γ point, dipole correction) then relaxed it for up to 12 steps, towards 0.12 eV/Å. Atoms tagged 0 stayed where the potentials put them, and those tagged 2 moved as one body. The undoped stacks' and crystalline oxides' values were calculated beforehand in the DFT code, with the same PAW files. A threshold shift is the vacuum step of a blank, which is the same stack with a layer of HfO₂, less this stack's.", "check_against_measurements": "This method missed its check: for six elements, differences between mean shifts were 0.32 V off, where 0.25 was allowed and predicting no change gives 0.44. That supports a large change's direction, and not its size. The other quantities are unchecked. No measured shift was compared for Ca. No measured shift was compared for V.", "limits": "There is no silicon channel, gate metal or fixed charge, and the layer was put at the interface by hand. The potentials have no explicit long-range electrostatics. PET-MAD's energies favour large dipoles more than r²SCAN's do, so it probably exaggerates differences between layers. The slab's free faces can set its gap. The melt's height is fixed by an assumed volume for each oxide, which the added thickness mostly repeats.", "note": "This is one small glass. Its step scatters from glass to glass by 0.6 to 1.2 V, depending on the layer, so only the mean of many is a prediction. A state's shares are as the DFT code divides it among the atoms, and another division would give other shares.", "zero_of_the_shifts": "The blank only adds HfO₂ to HfO₂, which should shift nothing, yet its vacuum step lies 0.26 ± 0.05 V from that of the stack with no layer, for an unknown cause. So the zero of these shifts is unsure by about that much, and those from the blank were mostly more negative than the measured ones.", "threshold_shift_of_all_cells_V": {"mean": -0.585, "standard_error": 0.078, "cells": 127, "mean_from_the_stack_with_no_layer": -0.326}, "r2SCAN": {"vacuum_step_hafnia_less_silica_eV": -1.76, "slab_gap_eV": 1.883, "highest_filled_state_shares": {"O": 0.94, "Si": 0.04, "Hf": 0.0, "Ca": 0.02, "V": 0.0}, "lowest_empty_state_shares": {"O": 0.25, "Si": 0.01, "Hf": 0.03, "Ca": 0.0, "V": 0.72}, "threshold_shift_V": 0.332, "largest_force_left_eV_per_angstrom": 0.226, "dopants": {"Ca": {"effective_coordination_number": 4.57, "oxygen_bond_angstrom": 2.336, "share_of_its_oxygens_on_Si": 0.65, "share_of_its_oxygens_on_Hf": 0.52}, "V": {"effective_coordination_number": 3.68, "oxygen_bond_angstrom": 1.745, "share_of_its_oxygens_on_Si": 0.33, "share_of_its_oxygens_on_Hf": 0.44}}, "Si_O_Si_bridges": 40, "oxygens_on_one_Si": 16, "O_O_bonds": 0}, "structure_from_the_learned_potentials": {"cell_angstrom": [10.5, 10.5, 29.0], "elements": "O Si Si Si O O O Si O O O Si Si O Si O Si Si Si O Si O O Si O O O Si Si O O O O O Si O O Si O O Si O O O O Si O O Si O O O O Si O Si O O O Si Si O O Si O O O O O O O O O O O O O O O Hf O O O Hf O O O Hf O O Hf O Hf O O O O Hf O O O Hf O O Hf O O Hf Hf Hf O O O Hf O Hf O O O O O Hf Hf Hf Hf O O O Hf Hf O O Hf O O O Hf Hf Hf O Hf O O O Ca O O V O O Ca Ca O O O O O O Ca V O Ca Ca", "tags": "0011110000011011100100011010011000111010011111001101010011111000110111101221211111121212122121112112222112212112212122121212211112221222112122211111111111111111111", "positions_angstrom": [[3.377, 3.662, 5.927], [4.443, 4.417, 6.91], [7.216, 6.642, 9.05], [3.225, 1.206, 13.295], [8.08, 5.635, 16.24], [1.503, 7.363, 15.545], [4.053, 10.207, 8.375], [3.452, 9.07, 7.372], [10.32, 10.194, 5.74], [0.429, 7.787, 7.023], [9.6, 4.135, 7.238], [6.177, 9.256, 14.133], [4.3, 10.291, 9.998], [0.727, 4.237, 5.283], [6.158, 5.018, 11.625], [4.491, 8.948, 10.922], [0.727, 8.344, 16.588], [1.226, 7.245, 8.372], [0.24, 4.218, 8.357], [5.724, 9.347, 15.692], [5.361, 7.169, 6.855], [0.87, 9.965, 8.195], [9.397, 2.346, 5.249], [9.519, 8.548, 10.042], [0.56, 1.405, 10.101], [4.699, 8.564, 6.468], [7.365, 1.979, 12.105], [9.644, 3.925, 5.651], [10.428, 0.563, 8.87], [2.91, 7.466, 12.369], [9.314, 10.114, 9.591], [4.219, 6.012, 6.788], [7.773, 5.666, 7.882], [6.551, 6.678, 5.863], [3.917, 8.732, 12.428], [5.31, 3.868, 10.771], [10.131, 3.89, 9.768], [0.819, 9.331, 6.695], [3.289, 10.057, 13.155], [2.749, 7.837, 8.21], [1.814, 3.294, 6.129], [8.352, 7.729, 9.327], [2.856, 0.297, 10.496], [5.042, 8.226, 13.519], [4.96, 5.717, 12.526], [3.364, 5.898, 12.239], [6.019, 4.172, 6.518], [0.948, 5.666, 8.468], [5.986, 1.207, 12.026], [5.534, 0.732, 10.501], [9.992, 1.498, 7.617], [9.244, 8.451, 11.643], [1.41, 1.772, 5.719], [3.869, 4.039, 10.026], [2.364, 9.515, 6.244], [7.235, 5.285, 6.373], [7.378, 4.568, 12.525], [2.804, 2.876, 10.315], [0.467, 7.894, 9.695], [1.995, 1.604, 10.801], [6.63, 4.888, 16.287], [4.112, 3.984, 8.435], [5.928, 7.349, 8.383], [10.37, 1.303, 6.035], [6.768, 5.972, 10.438], [7.687, 8.598, 14.1], [1.483, 3.366, 7.727], [4.584, 1.862, 12.66], [6.179, 10.482, 13.112], [5.328, 5.893, 16.388], [3.157, 5.36, 10.713], [8.346, 4.826, 5.256], [6.867, 1.669, 17.885], [3.438, 5.33, 21.933], [10.437, 0.079, 21.93], [8.634, 1.617, 20.15], [6.937, 7.857, 21.743], [8.826, 1.225, 15.532], [10.236, 3.822, 13.979], [3.342, 8.03, 19.712], [5.054, 6.696, 20.156], [6.776, 4.374, 17.929], [3.569, 4.195, 17.94], [10.438, 3.856, 23.319], [1.747, 3.938, 19.627], [8.686, 2.562, 23.69], [1.853, 1.65, 12.43], [1.687, 1.192, 22.213], [7.269, 9.673, 17.994], [5.187, 7.814, 23.698], [3.438, 3.854, 23.316], [1.598, 1.472, 19.813], [5.189, 1.191, 22.213], [0.392, 7.397, 17.943], [8.767, 9.316, 20.11], [5.165, 3.905, 19.843], [3.436, 2.603, 21.729], [8.74, 0.694, 17.377], [5.35, 1.346, 20.019], [1.691, 5.002, 23.75], [3.437, 0.076, 21.927], [8.688, 6.448, 22.23], [1.687, 2.562, 23.683], [8.474, 4.167, 19.904], [8.524, 5.55, 18.454], [8.688, 10.258, 23.747], [10.438, 5.332, 21.937], [7.116, 8.374, 19.691], [10.437, 9.111, 23.325], [10.264, 3.042, 19.603], [3.429, 6.85, 18.035], [5.188, 2.561, 23.685], [10.43, 2.607, 21.732], [5.083, 5.535, 18.539], [5.188, 5.001, 23.748], [10.496, 8.441, 19.734], [10.429, 7.858, 21.744], [8.685, 7.815, 23.705], [10.433, 10.267, 18.422], [6.936, 2.605, 21.73], [6.914, 6.944, 18.293], [8.687, 1.195, 22.215], [6.985, 2.785, 19.62], [5.19, 6.443, 22.226], [6.939, 3.854, 23.318], [1.872, 9.341, 19.719], [3.596, 1.138, 18.119], [9.565, 2.389, 17.923], [5.441, 0.311, 18.266], [3.438, 9.11, 23.322], [6.94, 5.33, 21.935], [1.689, 10.257, 23.744], [1.748, 5.431, 18.194], [5.186, 10.257, 23.745], [1.685, 7.815, 23.697], [8.689, 5.003, 23.751], [0.804, 5.436, 14.502], [3.423, 2.756, 19.507], [6.938, 9.109, 23.324], [1.72, 6.698, 20.077], [1.688, 6.444, 22.227], [6.938, 0.077, 21.93], [3.435, 7.855, 21.741], [8.828, 6.84, 19.986], [7.682, 8.04, 16.339], [9.778, 8.977, 16.238], [5.079, 9.165, 19.353], [9.405, 8.498, 13.377], [1.245, 1.456, 17.023], [10.343, 4.828, 18.33], [9.051, 3.458, 11.483], [3.728, 3.714, 15.589], [2.496, 5.168, 13.425], [10.071, 6.975, 13.798], [1.979, 9.394, 17.013], [1.652, 4.804, 16.196], [2.895, 1.794, 14.735], [10.357, 9.776, 13.662], [0.481, 1.64, 14.756], [1.57, 0.388, 18.192], [6.174, 3.668, 15.388], [7.874, 2.924, 14.217], [3.796, 7.818, 15.865]]}, "structure_after_r2SCAN": {"cell_angstrom": [10.5, 10.5, 29.0], "elements": "O Si Si Si O O O Si O O O Si Si O Si O Si Si Si O Si O O Si O O O Si Si O O O O O Si O O Si O O Si O O O O Si O O Si O O O O Si O Si O O O Si Si O O Si O O O O O O O O O O O O O O O Hf O O O Hf O O O Hf O O Hf O Hf O O O O Hf O O O Hf O O Hf O O Hf Hf Hf O O O Hf O Hf O O O O O Hf Hf Hf Hf O O O Hf Hf O O Hf O O O Hf Hf Hf O Hf O O O Ca O O V O O Ca Ca O O O O O O Ca V O Ca Ca", "tags": "0011110000011011100100011010011000111010011111001101010011111000110111101221211111121212122121112112222112212112212122121212211112221222112122211111111111111111111", "positions_angstrom": [[3.377, 3.662, 5.927], [4.443, 4.417, 6.91], [7.213, 6.637, 9.054], [3.332, 1.043, 13.207], [8.385, 4.978, 15.843], [1.614, 6.902, 15.183], [4.053, 10.207, 8.375], [3.452, 9.07, 7.372], [10.32, 10.194, 5.74], [0.429, 7.787, 7.023], [9.6, 4.135, 7.238], [6.282, 9.232, 14.056], [4.31, 10.201, 9.971], [0.727, 4.237, 5.283], [6.211, 4.931, 11.602], [4.484, 8.805, 10.818], [0.866, 7.898, 16.224], [1.226, 7.245, 8.372], [0.24, 4.218, 8.357], [5.61, 9.396, 15.558], [5.361, 7.169, 6.855], [0.87, 9.965, 8.195], [9.397, 2.346, 5.249], [9.51, 8.539, 10.063], [0.609, 1.384, 10.09], [4.699, 8.564, 6.468], [7.434, 1.885, 11.853], [9.644, 3.925, 5.651], [10.428, 0.563, 8.87], [3.015, 7.332, 12.435], [9.332, 10.11, 9.617], [4.219, 6.012, 6.788], [7.773, 5.666, 7.882], [6.551, 6.678, 5.863], [4.021, 8.597, 12.351], [5.357, 3.794, 10.739], [10.178, 3.864, 9.768], [0.819, 9.331, 6.695], [3.403, 9.908, 13.078], [2.749, 7.837, 8.21], [1.814, 3.294, 6.129], [8.343, 7.734, 9.322], [2.901, 0.244, 10.509], [5.222, 8.155, 13.39], [4.994, 5.57, 12.546], [3.427, 5.776, 12.156], [6.019, 4.172, 6.518], [0.948, 5.666, 8.468], [6.052, 1.131, 11.9], [5.59, 0.574, 10.429], [9.992, 1.498, 7.617], [9.211, 8.413, 11.663], [1.41, 1.772, 5.719], [3.916, 3.986, 10.008], [2.364, 9.515, 6.244], [7.235, 5.285, 6.373], [7.411, 4.473, 12.508], [2.842, 2.846, 10.349], [0.459, 7.886, 9.702], [2.036, 1.555, 10.799], [6.901, 4.288, 15.891], [4.112, 3.984, 8.435], [5.928, 7.349, 8.383], [10.37, 1.303, 6.035], [6.758, 5.952, 10.438], [7.769, 8.586, 14.096], [1.483, 3.366, 7.727], [4.638, 1.76, 12.53], [6.313, 10.5, 13.09], [5.646, 5.352, 15.959], [3.257, 5.368, 10.602], [8.346, 4.826, 5.256], [7.123, 1.036, 17.419], [3.682, 4.77, 21.473], [10.681, -0.481, 21.47], [8.881, 1.038, 19.678], [7.181, 7.298, 21.282], [9.129, 0.701, 15.133], [10.262, 3.519, 13.672], [3.585, 7.493, 19.253], [5.311, 6.188, 19.694], [7.024, 3.784, 17.519], [3.816, 3.659, 17.486], [10.682, 3.296, 22.858], [2.018, 3.301, 19.181], [8.93, 2.002, 23.23], [1.93, 1.538, 12.432], [1.932, 0.633, 21.752], [7.537, 9.016, 17.464], [5.431, 7.255, 23.238], [3.682, 3.295, 22.855], [1.865, 0.867, 19.473], [5.433, 0.632, 21.752], [0.427, 6.93, 17.514], [8.927, 8.785, 19.664], [5.41, 3.389, 19.401], [3.68, 2.044, 21.269], [9.0, 0.075, 16.947], [5.568, 0.837, 19.556], [1.936, 4.443, 23.289], [3.682, -0.483, 21.466], [8.932, 5.888, 21.77], [1.931, 2.002, 23.223], [8.706, 3.573, 19.495], [8.785, 4.956, 18.089], [8.932, 9.699, 23.286], [10.682, 4.772, 21.477], [7.294, 7.811, 19.224], [10.681, 8.552, 22.865], [10.492, 2.462, 19.15], [3.666, 6.321, 17.554], [5.432, 2.001, 23.224], [10.674, 2.048, 21.271], [5.336, 4.993, 18.096], [5.432, 4.442, 23.288], [10.658, 7.942, 19.315], [10.673, 7.299, 21.283], [8.929, 7.256, 23.244], [10.666, 9.725, 18.035], [7.18, 2.046, 21.27], [7.167, 6.338, 17.868], [8.931, 0.635, 21.755], [7.199, 2.161, 19.161], [5.434, 5.884, 21.766], [7.183, 3.294, 22.858], [2.092, 8.765, 19.304], [3.814, 0.482, 17.756], [9.769, 1.848, 17.451], [5.682, -0.332, 17.557], [3.682, 8.551, 22.861], [7.184, 4.771, 21.474], [1.933, 9.698, 23.283], [2.022, 4.829, 17.832], [5.431, 9.697, 23.284], [1.929, 7.256, 23.236], [8.934, 4.444, 23.29], [0.825, 5.114, 14.24], [3.75, 2.157, 19.062], [7.182, 8.55, 22.864], [2.001, 6.105, 19.596], [1.932, 5.885, 21.766], [7.183, -0.483, 21.47], [3.68, 7.295, 21.281], [9.058, 6.294, 19.57], [7.985, 7.298, 15.912], [9.935, 8.537, 15.767], [5.308, 8.623, 18.81], [9.593, 8.352, 13.381], [1.51, 1.021, 16.821], [10.608, 4.273, 17.979], [9.096, 3.461, 11.468], [4.001, 3.56, 15.086], [2.515, 4.903, 13.177], [10.005, 6.696, 13.657], [2.162, 8.877, 16.608], [1.734, 4.303, 15.809], [3.093, 1.581, 14.674], [10.835, 9.359, 13.476], [0.739, 1.662, 14.744], [1.85, -0.132, 17.896], [6.363, 3.063, 15.048], [8.081, 2.319, 13.977], [3.787, 7.557, 15.481]]}, "run_times": ["melt and quench of 2 cells with the learned potential PET-MAD, 64 runs (163 atoms): 2,409 to 5,309 s each on 4 vCPUs (AMD EPYC, Intel Xeon).", "r²SCAN relaxation, 127 runs (163 atoms): 123 to 1,104 s each on 16 vCPUs (AMD EPYC, Intel Xeon).", "HSE06 single point, 4 runs (163 atoms): 705 to 958 s each on 16 vCPUs (AMD EPYC, Intel Xeon)."]}